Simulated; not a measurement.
{"formula": "SeCl4", "space_group": "C2/c", "property": "relaxed structure and ground state", "method": {"name": "BLYP", "program": "dft", "in_general": "The crystal is relaxed with density functional theory in a plane-wave PAW code, using BLYP, a GGA functional, with spin. DFT starts from a learned potential's guess (PET-MAD or PET-OMat) where that lies near the starting structure, and from the starting structure too where the guess goes far. A few collinear magnetic orders are tried wherever a moment survives, and the relaxation keeps the starting symmetry unless such an order lowers it. All this is at 0 K, for perfectly ordered crystals, without zero-point energy, spin–orbit coupling, a Hubbard U or long-range dispersion forces."}, "caution": "Some of these results are doubtful; see the notes after them.", "structure": {"cell": {"a": 26.957, "b": 15.758, "c": 25.378, "beta": 119.41}, "sites": [["Se", "8f", 0.001, 0.2582, 0.3359], ["Se", "8f", 0.0923, 0.5475, 0.7972], ["Cl", "8f", 0.0009, 0.561, 0.824], ["Cl", "8f", 0.0009, 0.1155, 0.3285], ["Cl", "8f", 0.07, 0.2666, 0.1415], ["Cl", "8f", 0.0734, 0.2667, 0.4319], ["Cl", "8f", 0.0843, 0.4048, 0.7931], ["Cl", "8f", 0.0795, 0.2717, 0.2907], ["Cl", "8f", 0.1552, 0.5559, 0.763], ["Cl", "8f", 0.1567, 0.5559, 0.8966]], "relaxed_in": "BLYP", "starting_structure": "a measured one from the Crystallography Open Database", "before_relaxation": {"space_group": "C2/c", "cell": {"a": 16.548, "b": 9.81, "c": 15.029, "beta": 116.95}, "sites": [["Se", "8f", 0.0031, 0.2327, 0.3896], ["Se", "8f", 0.1404, 0.4714, 0.8175], ["Cl", "8f", 0.0012, 0.486, 0.8734], ["Cl", "8f", 0.0019, 0.0126, 0.3757], ["Cl", "8f", 0.1036, 0.2456, 0.0665], ["Cl", "8f", 0.114, 0.2448, 0.5376], ["Cl", "8f", 0.1299, 0.2492, 0.8092], ["Cl", "8f", 0.1309, 0.2475, 0.3143], ["Cl", "8f", 0.2363, 0.4841, 0.7573], ["Cl", "8f", 0.239, 0.4748, 0.9737]]}}, "values": {"volume_Å3_per_atom": 117.39, "density_g_per_cm3": 0.62, "formation_energy_eV_per_atom": -0.335, "band_gap_eV": 3.15, "least_direct_gap_eV": 3.15, "magnetic_order": "none"}, "measured": ["The calculation began from the structure of COD 7221331 (Zeitschrift für Naturforschung B 36, 1516, 1981)."], "notes_on_the_results": {"notes": ["Relaxed SeCl₄: space group C2/c, 40 atoms in the primitive cell, 117.39 Å³ per atom, 0.62 g/cm³", "Neighbours: Se1 and Se2 have 6 Cl (3 at 2.26 and 3 at 2.87 Å) [SeCl₃ trigonal pyramid]. Cl1 and Cl6 have 3 Se at 2.87 Å. Cl2, Cl3, Cl4, Cl5, Cl7 and Cl8 have 1 Se at 2.26 Å.", "The strongest bonds, judged by their lengths, form separate Se₄Cl₁₆ groups, and the shortest contact between those is Cl–Cl at 7.20 Å.", "DFT ends in this structure from a learned potential's guess, which lay near the starting structure.", "Formation energy: −0.335 eV per atom, from trigonal Se (space group P3_121) and Cl₂ molecules.", "Magnetism: no moments survive from a start with parallel spins.", "Band gap (BLYP): 3.15 eV, direct, at the zone-boundary point k = (0.5, 0.5, −0.5). The valence bands are as high at Γ, to within 0.01 eV. Here k is in the reciprocal axes of the conventional cell."], "on_the_method": {"caveats": ["Its layers, chains or molecules are all but unbound in this functional, so its volume probably depends on where the relaxation stopped."]}}, "run_times": {"this_calculation": ["The learned potential PET-MAD, first guess at the structure, which DFT may not use (40 atoms): 12 s on 4 vCPUs (AMD EPYC).", "BLYP single point (40 atoms, 15 k-points, spin-polarised): 37 s on 16 vCPUs (Intel Xeon).", "BLYP relaxation, 3 runs (40 atoms): from 14 s (3 k-points, 2 steps) to 4.4 min (15 k-points, 24 steps) on 16 vCPUs (Intel Xeon), summing to 5.2 min.", "BLYP single point with band energies, 2 runs (40 atoms, 3 k-points): 78 s (bands at 35 k-points) and 3.0 min (bands at 24 k-points) on 16 vCPUs (Intel Xeon).", "Together these used 2.7 vCPU-hours."]}}